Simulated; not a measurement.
{"title": "Infrared bands before and after a step. First ligand exchange, on amorphous SiO₂ with 4.1 OH per nm²: SiCl₄ binds at O–H and loses Cl as HCl", "sort": "first ligand exchange", "process": "Steps of this sort occur in a precursor's half-cycle of atomic layer deposition. These molecules and this surface are one of many combinations that were calculated for comparison, and need not be a working process.", "equation": "O–H* + SiCl₄ → O–SiCl₃* + HCl", "notation": "A star marks what is bound to the surface.", "surface": "amorphous SiO₂ with 4.1 OH per nm²", "molecules": ["SiCl₄, silicon tetrachloride", "HCl, hydrogen chloride"], "series": [{"series": "on several surfaces: SiCl₄ binds at X–H and loses Cl as HCl", "what_changes": "the surface", "here": "amorphous SiO₂ with 4.1 OH per nm²"}, {"series": "on amorphous SiO₂ with 4.1 OH per nm²: MCl₄ binds at O–H and loses Cl as HCl", "what_changes": "the central atom M", "here": "Si"}, {"series": "on amorphous SiO₂ with 4.1 OH per nm²: SiL₄ binds at O–H and loses L as HL", "what_changes": "the ligand L", "here": "Cl"}, {"series": "on amorphous SiO₂ with 4.1 OH per nm²: a precursor of Si binds at O–H and loses Cl as HCl", "what_changes": "the rest of the precursor", "here": "SiCl₄"}, {"series": "on amorphous SiO₂ with 4.1 OH per nm²: SiCl₄ loses one Cl after another, the first as it arrives from the gas", "what_changes": "the number of ligands already lost", "here": 0}], "method": {"structures": "The slab was cut from a glass that the learned potential PET-MAD-S 1.6 quenched from the melt, and that r²SCAN+rVV10 relaxed to zero stress. Its lower part is held, and the cut bonds there are capped with H or OH. That potential chose which silanols to condense, and annealed the top, and r²SCAN+rVV10 then chose among several forms. This is one patch of 1.5 nm² of one glass, whose sites differ from each other and from other patches'. It has strained small rings, and hollows about 5 Å deep. A learned potential (or in a few steps a rule) proposed the step's product, and r²SCAN+rVV10 in our DFT code relaxed it and the surface before the step. Lower forms may exist. The periodic cell is 12.05 by 12.04 Å at 91°, with about 10 Å of vacuum along z. For this record each method relaxed all but the 34 held atoms again, in that same cell, by our quasi-Newton optimiser on VASP's forces, to 0.015 eV/Å unless a doubt says otherwise.", "dft": "Plane-wave PAW DFT in VASP 6.6.1, with a cutoff of 520 eV, the Γ point alone, Gaussian smearing of 0.01 eV, a dipole correction, and no spin unless a note says so. A value is r²SCAN+rVV10's unless it names another method.", "vibrations": "Each method's force constants are from central differences of its forces, at ±0.03 Å, or ±0.015 Å for an H on C, N, O, F or another H. Only the atoms whose positions are listed move: the added and the reacting groups, some other groups whose bond to H the step stretches, shortens or turns, and some of the atoms that hold them. The others are held in place, and atoms that a translation of the slab relates share their constants.", "bands": "A band gathers nearby modes with one assignment, and gives their summed intensity and their mean wavenumber, weighted by the intensities of r²SCAN+rVV10's modes. Another method's modes, and those with every moving H replaced by D, are matched by overlap, and left out where that is poor. Modes under 300 cm⁻¹ aren't given, nor the slab's own, nor most that are dark because like groups move out of phase. A band's coupling is the kinetic energy that the held neighbours would have as free masses, as a share of its own. It's stated from 4%, where the band is less sure, and the band is left out from 8%, or from 30% for a ligand's own motion. Some that are given still lie among the slab's own phonons, and would mix with them.", "assignments": "Our code makes the assignments, by each bond's share of the potential energy and the bends' kinetic energies. Shares are rough for bends, and for bonds in a ring or a bridge, so a name with a share under half is unsure too. “On” lists a group's bonded neighbours, and a dash says nothing of a bond's order. Symmetric and antisymmetric compare a bridge's bonds to like atoms, and otherwise the like bonds of the atom that is named first. A skeletal bend changes the directions of the named atom's bonds to heavy atoms. Its share is scaled down above 1100 cm⁻¹, where such motion is mostly recoil. A group is called hydrogen-bonded if its H points towards a C, N, O or F within 2.2 Å, and weakly so within 2.6 Å. Those limits are 2.3 and 2.9 Å for a heavier chalcogen or halogen, and 1.8 and 2.05 Å for a hydride. A force constant is the Cartesian one between the bond's two atoms, along the bond, and not a valence one.", "intensities": "An intensity is the usual double-harmonic one, per mole of cells, for only the named directions of the field. The normal one is from the slope of the whole cell's dipole, so it includes the slab's screening, and is that for a field in the vacuum. That slope is found from the forces in fields of ±0.1 V/Å in PBEsol, and otherwise from the displacements. The in-plane one sums both directions, from PBEsol's Born charges by perturbation theory, with no dipole correction. These are rough on so few k-points, and what their sum misses zero by is taken off the slab's own heavy atoms. ", "anharmonicity": "“With anharmonicity” is an estimate for stretches of H, which takes each bond as a Morse oscillator whose exponent is from DFT's forces at ±0.06 Å, with one exponent for all of a carbon's H. It's rough for hydrogen-bonded groups."}, "known_errors": ["Against 27 measured bands of groups on oxides and nitrides, mostly as powders or films, r²SCAN+rVV10's wavenumbers (with anharmonicity for stretches of H, and otherwise harmonic) are a median 1.5% off, or 27 cm⁻¹, with 11 too high. 25 are within 6%, and the worst is 9% off. Of 24 differences of 20 cm⁻¹ or more between like bands, 19 have the right sign, and their median error is 60%. 2 more measured bands couldn't be matched with a calculated one. 1 hadn't finished, and couldn't turn the verdict. That missed our marks, which were a median of 2.5%, nine in ten within 6%, four signs in five, and differences to 50%.", "Intensities weren't checked on surfaces. In 21 measured bands of 8 small gases, r²SCAN+rVV10's are a median 18% off, and lie between 0.7 and 1.6 times the measured ones, which are themselves unsure by 10 to 20%.", "On 10 structures, letting one more shell of atoms move moved the bands above 1200 cm⁻¹ by a median of under 0.1% (at most 0.9%), and moved or split the lower ones by a median 0.7% (at most 7.4%). The former's intensities of over 10 km/mol changed by a median of under 1% (at most 87%).", "On 10 structures, a cutoff of 800 eV with finer grids (or on a metal a finer k-mesh and semicore shells) moved the bands above 1200 cm⁻¹ by a median 0.4% (at most 0.9%), and moved or split the lower ones by a median 0.2% (at most 2.1%). The former's intensities of over 10 km/mol changed by a median 3% (at most 25%).", "Wavenumbers are unscaled, and are for this one structure at rest, with its periodic images moving in phase. Overtones, Fermi resonances, line widths, temperature, other conformers and sites, and coupling to groups that are held are all left out."], "before_the_step": {"moving_atoms": "Si₂H₂O₂", "modes_given": "6 of 18", "bands": [{"assignment": "O–H stretch of OH on Si", "at": "O92 O100", "modes": 2, "harmonic_per_cm": {"r²SCAN+rVV10": 3842, "rev-vdW-DF2": 3716, "PBEsol": 3742}, "range_per_cm": [3831, 3861], "by_field_per_cm": {"normal": 3859, "in_plane": 3835}, "with_anharmonicity_per_cm": 3657, "harmonic_with_D_per_cm": 2798, "bond_Å": {"r²SCAN+rVV10": 0.959, "rev-vdW-DF2": 0.97, "PBEsol": 0.97}, "force_constant_eV_per_Å2": 50.8}, {"assignment": "Si–O stretch of OH on Si", "at": "O92", "mixed_with": "motion of the slab's own bonds (16%)", "modes": 1, "harmonic_per_cm": {"r²SCAN+rVV10": 964, "rev-vdW-DF2": 933, "PBEsol": 944}, "harmonic_with_D_per_cm": 944, "bond_Å": {"r²SCAN+rVV10": 1.62, "rev-vdW-DF2": 1.634, "PBEsol": 1.629}, "force_constant_eV_per_Å2": 28.6}, {"assignment": "Si–O stretch of OH on Si", "at": "O100", "share_percent": 76, "mixed_with": "motion of the slab's own bonds (19%)", "coupling_percent": 5, "modes": 1, "harmonic_per_cm": {"r²SCAN+rVV10": 924, "rev-vdW-DF2": 897, "PBEsol": 899}, "harmonic_with_D_per_cm": 907, "bond_Å": {"r²SCAN+rVV10": 1.633, "rev-vdW-DF2": 1.649, "PBEsol": 1.646}, "force_constant_eV_per_Å2": 25.9}, {"assignment": "bend of OH on Si", "at": "O100", "share_percent": 66, "mixed_with": "motion of the slab's own bonds (19%)", "coupling_percent": 5, "modes": 1, "harmonic_per_cm": {"r²SCAN+rVV10": 868, "rev-vdW-DF2": 852, "PBEsol": 852}, "normal_intensity_km_per_mol": {"r²SCAN+rVV10": 79, "rev-vdW-DF2": 87, "PBEsol": 76}, "in_plane_intensity_km_per_mol": {"PBEsol": 280}}, {"assignment": "bend of OH on Si", "at": "O92", "share_percent": 70, "mixed_with": "motion of the slab's own bonds (18%)", "coupling_percent": 5, "modes": 1, "harmonic_per_cm": {"r²SCAN+rVV10": 830, "rev-vdW-DF2": 817, "PBEsol": 812}, "normal_intensity_km_per_mol": {"r²SCAN+rVV10": 20, "rev-vdW-DF2": 20, "PBEsol": 21}}], "agreement": "rev-vdW-DF2's wavenumbers lie a mean 2.6% below r²SCAN+rVV10's, and it agrees on the order of 6 of 6 pairs of bands 20 to 200 cm⁻¹ apart. PBEsol's wavenumbers lie a mean 2.3% below r²SCAN+rVV10's, and it agrees on the order of 6 of 6 pairs of bands 20 to 200 cm⁻¹ apart.", "positions_Å": "Si71 10.31 0.70 13.22; Si79 11.20 6.60 13.58; O92 11.28 0.95 14.50; H93 11.18 0.40 15.27; O100 11.11 5.31 14.58; H101 11.84 4.69 14.65"}, "after_the_step": {"moving_atoms": "Si₃HO₂Cl₃", "modes_given": "7 of 27", "bands": [{"assignment": "O–H stretch of weakly hydrogen-bonded OH on Si", "at": "O100", "modes": 1, "harmonic_per_cm": {"r²SCAN+rVV10": 3711, "rev-vdW-DF2": 3558, "PBEsol": 3500}, "with_anharmonicity_per_cm": 3506, "harmonic_with_D_per_cm": 2703, "bond_Å": {"r²SCAN+rVV10": 0.966, "rev-vdW-DF2": 0.978, "PBEsol": 0.981}, "force_constant_eV_per_Å2": 47.2, "hydrogen_bond": "2.40 Å from H to Cl"}, {"assignment": "antisymmetric Si–O stretch of O on two Si", "at": "O92", "modes": 1, "harmonic_per_cm": {"r²SCAN+rVV10": 1162, "rev-vdW-DF2": 1119, "PBEsol": 1126}, "harmonic_with_D_per_cm": 1162, "bond_Å": {"r²SCAN+rVV10": 1.606, "rev-vdW-DF2": 1.62, "PBEsol": 1.618}, "force_constant_eV_per_Å2": 27.9}, {"assignment": "Si–O stretch of OH on Si", "at": "O100", "share_percent": 45, "mixed_with": "bend of OH on Si (33%); motion of the slab's own bonds (22%)", "coupling_percent": 4, "modes": 1, "harmonic_per_cm": {"r²SCAN+rVV10": 950, "rev-vdW-DF2": 939, "PBEsol": 934}, "normal_intensity_km_per_mol": {"r²SCAN+rVV10": 0.0, "rev-vdW-DF2": 3.9, "PBEsol": 0.0}, "bond_Å": {"r²SCAN+rVV10": 1.63, "rev-vdW-DF2": 1.644, "PBEsol": 1.638}, "force_constant_eV_per_Å2": 26.0}, {"assignment": "Si–O stretch of OH on Si", "at": "O100", "share_percent": 48, "mixed_with": "bend of OH on Si (33%); motion of the slab's own bonds (18%)", "modes": 1, "harmonic_per_cm": {"r²SCAN+rVV10": 902, "rev-vdW-DF2": 879, "PBEsol": 887}, "bond_Å": {"r²SCAN+rVV10": 1.63, "rev-vdW-DF2": 1.644, "PBEsol": 1.638}, "force_constant_eV_per_Å2": 26.0}, {"assignment": "antisymmetric Si–Cl stretch of Cl on Si", "at": "Cl103 Cl105", "share_percent": 72, "mixed_with": "motion of the slab's own bonds (17%)", "coupling_percent": 17, "modes": 1, "harmonic_per_cm": {"r²SCAN+rVV10": 632, "rev-vdW-DF2": 611, "PBEsol": 625}, "harmonic_with_D_per_cm": 632, "normal_intensity_km_per_mol": {"r²SCAN+rVV10": 1.1, "rev-vdW-DF2": 1.7, "PBEsol": 9.2}, "bond_Å": {"r²SCAN+rVV10": 2.014, "rev-vdW-DF2": 2.028, "PBEsol": 2.018}, "force_constant_eV_per_Å2": 16.9}, {"assignment": "antisymmetric Si–Cl stretch of Cl on Si", "at": "Cl103 Cl105 Cl106", "modes": 1, "harmonic_per_cm": {"r²SCAN+rVV10": 595, "rev-vdW-DF2": 574, "PBEsol": 582}, "harmonic_with_D_per_cm": 594, "bond_Å": {"r²SCAN+rVV10": 2.033, "rev-vdW-DF2": 2.049, "PBEsol": 2.041}, "force_constant_eV_per_Å2": 15.2}, {"assignment": "symmetric Si–Cl stretch of Cl on Si", "at": "Cl103 Cl105 Cl106", "share_percent": 78, "coupling_percent": 22, "modes": 1, "harmonic_per_cm": {"r²SCAN+rVV10": 453, "rev-vdW-DF2": 434, "PBEsol": 442}, "harmonic_with_D_per_cm": 453, "bond_Å": {"r²SCAN+rVV10": 2.029, "rev-vdW-DF2": 2.044, "PBEsol": 2.036}, "force_constant_eV_per_Å2": 15.6}], "strongest_left_out_for_their_coupling": ["symmetric Si–O stretch of O on two Si", "skeletal bend at Si on three Cl and O", "torsion of OH on Si"], "agreement": "rev-vdW-DF2's wavenumbers lie a mean 3.2% below r²SCAN+rVV10's, and it agrees on the order of 4 of 4 pairs of bands 20 to 200 cm⁻¹ apart. PBEsol's wavenumbers lie a mean 2.6% below r²SCAN+rVV10's, and it agrees on the order of 4 of 4 pairs of bands 20 to 200 cm⁻¹ apart.", "positions_Å": "Si71 10.29 0.68 13.20; Si79 11.20 6.60 13.59; O92 11.21 0.84 14.52; O100 11.11 5.33 14.60; H101 11.84 4.70 14.66; Si102 12.41 1.47 15.36; Cl103 13.75 0.03 15.81; Cl105 11.69 2.34 17.02; Cl106 13.36 2.90 14.24"}, "difference_spectrum": {"about": "r²SCAN+rVV10's harmonic spectrum of the moving groups alone, after the step less before, for a field along the normal, with Gaussian lines 20 cm⁻¹ wide at half height. These are its largest peaks above 1030 cm⁻¹ that come from the bands given, each as the km/mol of one line of the same height. A band that only shifts makes a loss beside a gain, though one of the two can be too low or too weak to be listed. Gases aren't included. Nor are any groups that were held, whose intensities can change by as much or more, as an adsorbate screens or turns them.", "peaks": [{"per_cm": 3861, "mostly": "O–H stretch of OH on Si"}, {"per_cm": 3832, "mostly": "O–H stretch of OH on Si"}, {"per_cm": 3711, "mostly": "O–H stretch of weakly hydrogen-bonded OH on Si"}, {"per_cm": 1162, "mostly": "antisymmetric Si–O stretch of O on two Si"}], "held_groups": "By PBEsol's forces in fields of ±0.1 V/Å, and with each bond as a local mode, the held bonds' stretches' summed normal intensity goes from 33 to 38 km/mol for 4 O–H."}, "notes": ["In PBEsol's structure after the step, bonds point up to 28° away from their directions in r²SCAN+rVV10's (most of all Si102–Cl105), so the two methods' values are for different conformers."], "run_times": ["r²SCAN+rVV10 relaxation in VASP, after a rough warm-up in PBEsol, 2 runs (101 to 104 atoms): 842 to 1,930 s each on 32 vCPUs (AMD EPYC).", "r²SCAN+rVV10 force constants and dipole derivatives by finite differences in VASP, after a rough warm-up in PBEsol, 7 runs (101 to 104 atoms): 1,044 to 4,802 s each on 32 vCPUs (AMD EPYC, Intel Xeon).", "rev-vdW-DF2 relaxation in VASP, after a rough warm-up in PBEsol, 2 runs (101 to 104 atoms): 1,492 to 1,680 s each on 16 vCPUs (Intel Xeon).", "rev-vdW-DF2 force constants and dipole derivatives by finite differences in VASP, after a rough warm-up in PBEsol, 6 runs (101 to 104 atoms): 645 to 6,089 s each on 16 vCPUs (AMD EPYC, Intel Xeon).", "PBEsol relaxation in VASP, after a rough warm-up in PBEsol, 2 runs (101 to 104 atoms): 990 to 1,925 s each on 16 vCPUs (AMD EPYC, Intel Xeon).", "PBEsol force constants and dipole derivatives by finite differences in VASP, after a rough warm-up in PBEsol, 6 runs (101 to 104 atoms): 481 to 3,474 s each on 16 vCPUs (AMD EPYC, Intel Xeon).", "PBEsol Born charges by perturbation theory in VASP, after a rough warm-up in PBEsol, 2 runs (101 to 104 atoms): 2,007 to 2,140 s each on 16 vCPUs (AMD EPYC, Intel Xeon).", "PBEsol forces in two fields along the normal in VASP, after a rough warm-up in PBEsol, 2 runs (101 to 104 atoms): 210 to 307 s each on 16 vCPUs (AMD EPYC, Intel Xeon)."]}